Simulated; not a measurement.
{"formula": "SnO2", "space_group": "Pa-3", "property": "infrared spectrum", "method": {"name": "r²SCAN, from the harmonic vibrations at Γ and the Born charges", "program": "dft", "known_error": "In our tests of r²SCAN on 200 measured infrared and Raman lines of 41 crystals, half of the frequencies were within 1.6% and nine in ten within 7%, soft ones worst, but no intensity was compared with a measurement."}, "notes": ["By symmetry, the optical modes are Ag + Eg + 3Tg, seen in Raman spectra alone; 5Tu, seen in infrared spectra alone; and 2Au + 2Eu, seen in neither.", "Only a few kinds of bond are examined in naming a mode's motion, so it may also stretch others.", "The lines are at their harmonic, transverse frequencies. Stability away from Γ wasn't calculated. Intensities are areas, averaged over directions and for a mole of the formula as it's written. A relative one has the largest as 100, and is null where symmetry forbids the line. Only the main shares of the kinetic energy are given.", "The values leave out spin–orbit coupling.", "The remaining notes are on the crystal's structure and ground state.", "The gap of an oxide of Zn, Cd, In or tetravalent Sn in r²SCAN is often half the real one."], "structure": {"cell": {"a": 5.101}, "sites": [["Sn", "4a", 0, 0, 0], ["O", "8c", 0.3397, 0.3397, 0.3397]], "relaxed_in": "r²SCAN", "starting_structure": "a calculated one from the Materials Project"}, "values": {"infrared_active_lines": 5, "strongest_line_cm-1": 471, "its_intensity_km_per_mol": 1516, "total_intensity_km_per_mol": 2340, "highest_polar_longitudinal_frequency_cm-1": 693, "lines": [{"frequency_cm-1": 110, "symmetry": "Tu", "relative_intensity": 12, "raman_active": false, "kinetic_energy": "Sn 66%, O 34%"}, {"frequency_cm-1": 175, "symmetry": "Eu", "relative_intensity": null, "raman_active": false, "kinetic_energy": "Sn 96%"}, {"frequency_cm-1": 176, "symmetry": "Au", "relative_intensity": null, "raman_active": false, "kinetic_energy": "Sn 96%"}, {"frequency_cm-1": 225, "symmetry": "Tu", "relative_intensity": 29, "raman_active": false, "kinetic_energy": "O 57%, Sn 43%"}, {"frequency_cm-1": 255, "symmetry": "Ag", "relative_intensity": null, "raman_active": true, "kinetic_energy": "O 100%"}, {"frequency_cm-1": 301, "symmetry": "Tu", "relative_intensity": 2, "raman_active": false, "kinetic_energy": "Sn 97%"}, {"frequency_cm-1": 330, "symmetry": "Tg", "relative_intensity": null, "raman_active": true, "kinetic_energy": "O 100%"}, {"frequency_cm-1": 345, "symmetry": "Au", "relative_intensity": null, "raman_active": false, "kinetic_energy": "O 96%"}, {"frequency_cm-1": 447, "symmetry": "Eg", "relative_intensity": null, "raman_active": true, "kinetic_energy": "O 100%", "motion": "stretches Sn–O"}, {"frequency_cm-1": 471, "symmetry": "Tu", "relative_intensity": 100, "raman_active": false, "kinetic_energy": "O 89%", "motion": "stretches Sn–O"}, {"frequency_cm-1": 546, "symmetry": "Tg", "relative_intensity": null, "raman_active": true, "kinetic_energy": "O 100%", "motion": "stretches Sn–O"}, {"frequency_cm-1": 634, "symmetry": "Tu", "relative_intensity": 11, "raman_active": false, "kinetic_energy": "O 96%", "motion": "stretches Sn–O"}, {"frequency_cm-1": 634, "symmetry": "Eu", "relative_intensity": null, "raman_active": false, "kinetic_energy": "O 96%", "motion": "stretches Sn–O"}, {"frequency_cm-1": 656, "symmetry": "Tg", "relative_intensity": null, "raman_active": true, "kinetic_energy": "O 100%", "motion": "stretches Sn–O"}]}, "ground_state": {"method": "r²SCAN", "program": "dft", "energy_above_hull_meV_per_atom": 99, "magnetic_order": "none"}, "notes_on_the_results": {"notes": ["The Born charges, as means over directions and each element's atoms, are 4.42 for Sn and −2.21 for O. A line's dipole needn't follow from the mean Born charges, since their principal values run from −2.51 to −1.60 for O. A flat surface's strongest phonon polariton, at which the permittivity is −1, lies at 673 cm⁻¹.", "The remaining notes are on the crystal's structure and ground state.", "The crystal lies 99 meV per atom above another structure of this formula, one from the Materials Project in space group P4_2/mnm."]}, "run_times": {"this_property": ["r²SCAN DFPT Γ-point phonons, permittivity and Born charges with their ground state (12 atoms, 108 k-points, further k-points of its own for the field's response): 27 s on 16 vCPUs (AMD EPYC)."]}}